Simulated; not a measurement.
{"material": "Re(0001) on TiN(001) (rock salt structure)", "family": "metal films on conducting carbides and nitrides", "design": {"metal": "Re(0001)", "substrate": "TiN(001)"}, "interface": "Re(0001) on TiN(001) (rock salt structure)", "metal_structure": "hcp", "model": "A clean film on a clean face, at 0 K. It is strained to a common cell with at least six of its atoms to a layer, and never to a smaller one or a multiple of that, even where the two lattices match, so it usually meets the face at many different sites. The work of adhesion is the work to part them, or twice the metal's surface energy if that is less. The contact angle follows from it by the Young–Dupré equation.", "method": "r²SCAN+rVV10 with PAW at 450 eV, in the DFT code. The learned potential PET-MAD searched for the face's reconstruction and the film's placing, and DFT relaxed the lowest that it found, with the ceramic's lower half held and the film's outer layers rigid. There is no dipole correction. Each material's crystal and surface energy, and an insulator's band edges, were calculated once beforehand, and aren't among this design's timed runs.", "check_against_measurements": {"summary": "The work of adhesion was compared with published wetting, mostly read at second hand (Samsonov 1980, Xiao 1996, Nicholas 1998, Frage 2002, and others). Nearly all is of liquid drops, whose works were divided by 0.78, the median ratio of the liquids' measured tensions to the calculated surface energies. Only six pairs on these crystals were scored, too few for a verdict. Changes between Ag, Cu, Co and Ni on TiN were 0.89 J/m² off, against 1.68 for predicting none. The one change of substrate was 2.7 J/m² off, against a single doubtful angle for Co on ZrN, so the least change is supported only for a change of metal. On TiN and TiC, Ag, Cu, Co and Sn came out 0.5 to 1.2 J/m² too high. Pairs that reacted in the laboratory or were disputed were left out, though some are allowed here, such as Co on TiC. The angle was not scored, and the height is unchecked. Those six are all on the rock salt structure. Two that were found later, Cu on Mo₂C and Ag on Ti₂SnC, were missed by 0.1 and 0.2 J/m². The second was calculated to wet fully, so its value is just twice silver's surface energy. The other structures are unchecked, as are films of Sb, Bi and compounds.", "properties": {"work of adhesion": {"bar": "missed, with an error in a change of 1.30 J/m² where at most 0.45 was allowed, on 4 independent changes where 8 were needed", "least_change_taken_as_resolved": "1.5 J/m²"}}}, "known_limit": "The work to part is the strained film's, while the metal's surface energy is the unstrained one. The contact angle, the cap on the work of adhesion and any interface energy therefore mix the two, and may be biased where the strain changes the film's area by over 5%, as it does in this cell. The size of that bias wasn't calculated.", "work_of_adhesion_J_per_m2": 2.77, "work_to_part_J_per_m2": 2.77, "work_to_part_before_sides_relax_J_per_m2": 4.93, "work_to_part_by_PET_MAD_J_per_m2": 1.91, "given_back_as_sides_relax_J_per_m2": {"film": 1.32, "ceramic": 0.84}, "contact_angle_degrees": 98, "metal_surface_energy_J_per_m2": 3.21, "ceramic_surface_energy_mean_of_both_faces_J_per_m2": 1.86, "first_layer_above_highest_ceramic_atom_angstrom": 2.26, "first_layer_to_nearest_ceramic_atom": {"Re–Ti": {"least_angstrom": 2.63, "mean_angstrom": 2.85, "film_atoms": 15, "film_atoms_near_the_least": 11, "near_means_within_angstrom": 0.35}, "Re–N": {"least_angstrom": 2.03, "mean_angstrom": 2.81, "film_atoms": 15, "film_atoms_near_the_least": 6, "near_means_within_angstrom": 0.35}}, "in_the_top_angstrom_of_a_cell_of_the_bare_face": "1 N and 1 Ti", "area_angstrom2": 89.3, "film_principal_strains": [-0.0292, -0.0658], "angle_as_laid_between_film_shortest_in_plane_bond_and_face_shortest_repeat_degrees": 4.4, "k_mesh": [3, 3, 1], "structure_relaxed_by_PET_MAD": {"cell_angstrom": [[2.988, 8.963, 0.0], [-8.963, 2.988, 0.0], [0.0, 0.0, 27.013]], "elements": ["Ti", "Ti", "Ti", "Ti", "Ti", "Ti", "Ti", "Ti", "Ti", "Ti", "N", "N", "N", "N", "N", "N", "N", "N", "N", "N", "Ti", "Ti", "Ti", "Ti", "Ti", "Ti", "Ti", "Ti", "Ti", "Ti", "N", "N", "N", "N", "N", "N", "N", "N", "N", "N", "Ti", "Ti", "Ti", "Ti", "Ti", "Ti", "Ti", "Ti", "Ti", "Ti", "N", "N", "N", "N", "N", "N", "N", "N", "N", "N", "Ti", "Ti", "Ti", "Ti", "Ti", "Ti", "Ti", "Ti", "Ti", "Ti", "N", "N", "N", "N", "N", "N", "N", "N", "N", "N", "Re", "Re", "Re", "Re", "Re", "Re", "Re", "Re", "Re", "Re", "Re", "Re", "Re", "Re", "Re", "Re", "Re", "Re", "Re", "Re", "Re", "Re", "Re", "Re", "Re", "Re", "Re", "Re", "Re", "Re", "Re", "Re", "Re", "Re", "Re", "Re", "Re", "Re", "Re", "Re", "Re", "Re", "Re", "Re", "Re", "Re", "Re", "Re", "Re", "Re", "Re", "Re", "Re", "Re", "Re", "Re", "Re", "Re", "Re", "Re"], "positions_angstrom": [[-4.482, 4.481, 5.66], [-4.482, 7.469, 5.66], [-4.482, 10.456, 5.66], [-1.494, 4.481, 5.66], [-1.494, 7.469, 5.66], [-1.494, 10.456, 5.66], [-7.469, 4.481, 5.66], [1.494, 4.481, 5.66], [1.494, 7.469, 5.66], [-1.494, 1.493, 5.66], [-5.976, 5.975, 5.5], [-5.976, 8.963, 5.5], [2.987, 8.963, 5.5], [-2.988, 5.975, 5.5], [-2.988, 8.963, 5.5], [-5.976, 2.987, 5.5], [-0.0, 2.987, 5.5], [-0.0, 5.975, 5.5], [-0.0, 8.963, 5.5], [-2.988, 2.987, 5.5], [-5.975, 2.988, 7.657], [-5.975, 5.975, 7.657], [-5.975, 8.963, 7.657], [-2.988, 2.988, 7.657], [-2.988, 5.975, 7.657], [-2.988, 8.963, 7.657], [0.0, 0.0, 7.657], [-0.0, 2.988, 7.657], [-0.0, 5.975, 7.657], [-0.0, 8.963, 7.657], [-4.482, 4.481, 7.657], [-4.482, 7.469, 7.657], [-4.482, 10.457, 7.657], [-1.494, 4.481, 7.657], [-1.494, 7.469, 7.657], [-4.482, 1.494, 7.657], [-7.469, 4.481, 7.657], [1.494, 4.481, 7.657], [1.494, 7.469, 7.657], [-1.494, 1.494, 7.657], [-4.468, 4.472, 9.779], [-4.503, 7.455, 9.768], [-4.467, 10.463, 9.712], [-1.496, 4.465, 9.821], [-1.517, 7.477, 9.756], [-4.445, 1.517, 9.751], [-7.468, 4.487, 9.793], [1.483, 4.462, 9.793], [1.48, 7.484, 9.714], [-1.491, 1.515, 9.797], [-5.984, 5.964, 9.857], [-5.981, 8.953, 9.767], [0.003, 0.015, 9.774], [-2.99, 5.972, 9.821], [-2.986, 8.963, 9.783], [-5.963, 2.996, 9.795], [0.002, 2.98, 9.877], [-0.01, 5.974, 9.788], [0.001, 8.976, 9.809], [-2.964, 2.992, 9.839], [-5.92, 2.913, 11.93], [-5.966, 5.935, 12.084], [-5.972, 9.057, 11.867], [-3.034, 2.973, 12.284], [-3.047, 5.984, 11.97], [-3.016, 9.032, 11.92], [2.996, 8.85, 11.87], [0.018, 2.965, 12.154], [0.033, 6.099, 11.886], [-0.032, 8.949, 11.991], [-4.468, 4.465, 11.854], [-4.529, 7.492, 11.858], [-4.464, 10.444, 11.742], [-1.47, 4.518, 11.933], [-1.563, 7.514, 11.85], [-1.454, 10.453, 11.816], [-7.462, 4.419, 11.968], [1.502, 4.512, 11.887], [1.48, 7.487, 11.738], [-1.472, 1.467, 11.987], [-7.305, 12.86, 14.026], [-8.407, 15.015, 14.953], [-10.995, 15.223, 14.711], [-13.469, 15.765, 13.997], [-7.16, 16.93, 13.925], [-9.54, 17.475, 14.851], [-12.105, 17.75, 14.92], [-5.777, 14.932, 14.899], [-5.472, 19.29, 14.583], [-7.917, 19.551, 13.945], [-10.64, 19.726, 13.94], [-4.373, 16.947, 13.952], [-6.819, 21.728, 14.722], [-9.445, 22.039, 14.578], [-11.921, 22.46, 14.696], [-5.882, 12.719, 16.465], [-7.028, 15.208, 17.161], [-9.69, 15.492, 17.107], [-12.328, 15.668, 16.903], [-5.665, 17.359, 16.349], [-8.11, 17.627, 16.975], [-10.778, 17.907, 17.148], [-13.415, 18.052, 17.138], [-4.289, 19.51, 17.079], [-6.861, 19.851, 16.794], [-9.395, 19.974, 16.311], [-12.02, 20.164, 16.345], [-8.4, 13.034, 16.941], [-11.071, 13.292, 16.982], [-10.646, 22.303, 17.065], [-7.221, 12.16, 19.288], [-8.416, 14.55, 19.288], [-11.005, 14.749, 19.288], [-13.594, 14.948, 19.288], [-7.022, 16.741, 19.288], [-9.611, 16.94, 19.288], [-12.2, 17.139, 19.288], [-5.826, 14.35, 19.288], [-5.627, 18.932, 19.288], [-8.216, 19.131, 19.288], [-10.806, 19.33, 19.288], [-4.432, 16.541, 19.288], [-6.822, 21.322, 19.288], [-9.412, 21.521, 19.288], [-12.001, 21.72, 19.288], [-5.893, 12.824, 21.513], [-7.088, 15.214, 21.513], [-9.677, 15.413, 21.513], [-12.266, 15.612, 21.513], [-5.694, 17.404, 21.513], [-8.283, 17.604, 21.513], [-10.872, 17.803, 21.513], [-13.462, 18.002, 21.513], [-4.3, 19.596, 21.513], [-6.889, 19.795, 21.513], [-9.478, 19.994, 21.513], [-12.067, 20.193, 21.513], [-8.482, 13.023, 21.513], [-11.071, 13.222, 21.513], [-10.673, 22.384, 21.513]]}, "structure_relaxed_by_DFT": {"cell_angstrom": [[2.988, 8.963, 0.0], [-8.963, 2.988, 0.0], [0.0, 0.0, 27.013]], "elements": ["Ti", "Ti", "Ti", "Ti", "Ti", "Ti", "Ti", "Ti", "Ti", "Ti", "N", "N", "N", "N", "N", "N", "N", "N", "N", "N", "Ti", "Ti", "Ti", "Ti", "Ti", "Ti", "Ti", "Ti", "Ti", "Ti", "N", "N", "N", "N", "N", "N", "N", "N", "N", "N", "Ti", "Ti", "Ti", "Ti", "Ti", "Ti", "Ti", "Ti", "Ti", "Ti", "N", "N", "N", "N", "N", "N", "N", "N", "N", "N", "Ti", "Ti", "Ti", "Ti", "Ti", "Ti", "Ti", "Ti", "Ti", "Ti", "N", "N", "N", "N", "N", "N", "N", "N", "N", "N", "Re", "Re", "Re", "Re", "Re", "Re", "Re", "Re", "Re", "Re", "Re", "Re", "Re", "Re", "Re", "Re", "Re", "Re", "Re", "Re", "Re", "Re", "Re", "Re", "Re", "Re", "Re", "Re", "Re", "Re", "Re", "Re", "Re", "Re", "Re", "Re", "Re", "Re", "Re", "Re", "Re", "Re", "Re", "Re", "Re", "Re", "Re", "Re", "Re", "Re", "Re", "Re", "Re", "Re", "Re", "Re", "Re", "Re", "Re", "Re"], "positions_angstrom": [[-4.482, 4.481, 5.66], [-4.482, 7.469, 5.66], [-4.482, 10.456, 5.66], [-1.494, 4.481, 5.66], [-1.494, 7.469, 5.66], [-1.494, 10.456, 5.66], [-7.469, 4.481, 5.66], [1.494, 4.481, 5.66], [1.494, 7.469, 5.66], [-1.494, 1.493, 5.66], [-5.976, 5.975, 5.5], [-5.976, 8.963, 5.5], [2.987, 8.963, 5.5], [-2.988, 5.975, 5.5], [-2.988, 8.963, 5.5], [-5.976, 2.987, 5.5], [-0.0, 2.987, 5.5], [-0.0, 5.975, 5.5], [-0.0, 8.963, 5.5], [-2.988, 2.987, 5.5], [-5.975, 2.988, 7.657], [-5.975, 5.975, 7.657], [-5.975, 8.963, 7.657], [-2.988, 2.988, 7.657], [-2.988, 5.975, 7.657], [-2.988, 8.963, 7.657], [0.0, 0.0, 7.657], [0.0, 2.988, 7.657], [0.0, 5.975, 7.657], [0.0, 8.963, 7.657], [-4.482, 4.481, 7.657], [-4.482, 7.469, 7.657], [-4.482, 10.457, 7.657], [-1.494, 4.481, 7.657], [-1.494, 7.469, 7.657], [-4.482, 1.494, 7.657], [-7.469, 4.481, 7.657], [1.494, 4.481, 7.657], [1.494, 7.469, 7.657], [-1.494, 1.494, 7.657], [-4.467, 4.466, 9.75], [-4.512, 7.459, 9.795], [-4.465, 10.461, 9.731], [-1.487, 4.463, 9.836], [-1.523, 7.474, 9.777], [-4.443, 1.51, 9.736], [-7.465, 4.484, 9.815], [1.493, 4.469, 9.822], [1.48, 7.479, 9.712], [-1.494, 1.504, 9.817], [-5.982, 5.958, 9.833], [-5.979, 8.962, 9.776], [0.004, 0.009, 9.766], [-2.994, 5.969, 9.797], [-2.99, 8.97, 9.772], [-5.967, 2.99, 9.792], [0.004, 2.976, 9.858], [-0.008, 5.976, 9.777], [-0.001, 8.973, 9.794], [-2.97, 2.988, 9.838], [-5.913, 2.933, 11.918], [-5.976, 5.909, 12.029], [-5.968, 9.065, 11.903], [-3.037, 2.964, 12.162], [-3.063, 5.952, 11.914], [-2.989, 9.046, 11.883], [2.982, 8.864, 11.845], [-0.001, 2.953, 12.085], [0.041, 6.09, 11.868], [-0.018, 8.957, 11.96], [-4.472, 4.462, 11.833], [-4.524, 7.493, 11.816], [-4.457, 10.464, 11.776], [-1.47, 4.509, 11.889], [-1.566, 7.491, 11.811], [-1.448, 10.456, 11.787], [-7.47, 4.422, 11.931], [1.509, 4.494, 11.866], [1.48, 7.494, 11.714], [-1.479, 1.465, 11.965], [-7.361, 12.849, 14.014], [-8.448, 14.986, 14.934], [-11.053, 15.152, 14.752], [-13.502, 15.829, 13.946], [-7.178, 16.854, 13.859], [-9.476, 17.474, 14.849], [-12.058, 17.702, 14.94], [-5.751, 14.915, 14.885], [-5.477, 19.157, 14.606], [-7.824, 19.499, 13.833], [-10.611, 19.598, 13.852], [-4.373, 16.919, 13.923], [-6.852, 21.618, 14.813], [-9.533, 21.983, 14.479], [-11.962, 22.612, 14.695], [-5.889, 12.654, 16.549], [-7.043, 15.158, 17.138], [-9.701, 15.513, 17.085], [-12.343, 15.706, 16.881], [-5.659, 17.329, 16.384], [-8.097, 17.619, 16.976], [-10.754, 17.972, 17.182], [-13.418, 18.07, 17.147], [-4.274, 19.437, 17.112], [-6.861, 19.816, 16.899], [-9.352, 19.98, 16.198], [-11.998, 20.131, 16.213], [-8.383, 12.995, 16.922], [-11.072, 13.338, 16.956], [-10.63, 22.253, 17.058], [-7.223, 12.159, 19.32], [-8.418, 14.549, 19.32], [-11.007, 14.748, 19.32], [-13.597, 14.947, 19.32], [-7.024, 16.74, 19.32], [-9.613, 16.939, 19.32], [-12.202, 17.138, 19.32], [-5.829, 14.35, 19.32], [-5.63, 18.931, 19.32], [-8.219, 19.13, 19.32], [-10.808, 19.329, 19.32], [-4.435, 16.541, 19.32], [-6.825, 21.321, 19.32], [-9.414, 21.52, 19.32], [-12.003, 21.719, 19.32], [-5.895, 12.823, 21.545], [-7.09, 15.213, 21.545], [-9.68, 15.412, 21.545], [-12.269, 15.611, 21.545], [-5.696, 17.404, 21.545], [-8.285, 17.603, 21.545], [-10.875, 17.802, 21.545], [-13.464, 18.001, 21.545], [-4.302, 19.595, 21.545], [-6.891, 19.794, 21.545], [-9.48, 19.993, 21.545], [-12.07, 20.192, 21.545], [-8.485, 13.022, 21.545], [-11.074, 13.221, 21.545], [-10.676, 22.383, 21.545]]}, "notes_on_the_results": {"warnings": ["The ceramic's top, from which the height is taken, is at its highest Ti, and 0.24 Å above the bare face's. Of the atoms in its outer 1 Å, 8 of 10 Ti have risen by 0.11 to 0.39 Å and 5 of 10 N have sunk by 0.11 to 0.21 Å. The rest have kept their heights within 0.1 Å."]}, "run_times": ["search of a film's placings with PET-MAD (140 atoms): 132 s on 16 vCPUs (Intel Xeon).", "r²SCAN+rVV10 relaxation of a slab, 6 runs (60 to 140 atoms): 39 to 968 s each on 16 vCPUs (AMD EPYC)."]}